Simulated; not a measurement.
{"formula": "SrMg2Ga", "space_group": "P4/nmm", "property": "orbital make-up of the electronic states", "method": {"name": "r²SCAN, with Löwdin's projections of the states", "program": "our DFT code", "known_error": "In our tests on 61 crystals, our DFT code and VASP agreed within 0.05 eV on a centre and 1 point on a share nine times in ten, but another choice of orbitals often changes a share by 10 to 60% of itself, and typically moves a centre by 0.1 eV, or by 0.3 for an early metal's d and 0.7 for a metal's p."}, "notes": ["Our DFT code projects the states on free atoms' orbitals, made orthogonal by Löwdin's method, and our own script averages over energy, so counts and shares are approximate.", "A shell's centre is the mean energy of the middle 80% of its filled states, over all its element's atoms, and its marks are the means around their 10% and 90% points. Its count includes its share of the bonds, so a formally empty shell has one too.", "Energies are from the Fermi level, and states are counted down to −17 eV. A shell may have gaps between its marks, so its centre is a mean and needn't be a level. Weight in a distant band can pull a mark far out, and the centre too.", "Densities of states are of both spins, and are converged to about 5%, except beside narrow peaks and in dips. Those at the Fermi level are averaged over about 0.1 eV, so beside a steep edge they take in its tail.", "The rest of the states lies in shells that aren't named, such as most elements' outer s, or in no orbital, as between the atoms. Most metals' empty p shells aren't projected on, so their neighbours' counts and shares take in part of that weight.", "The empty d shell of Sr is projected on for the shares, and not for the counts.", "The d shell of Sr is wide enough to take in part of the neighbours' states, so its weight at the Fermi level can be too high."], "values": {"filled_shells": {"Ga 4s": {"electrons_per_atom": 1.7, "centre_eV": -5.99, "lower_mark_eV": -7.1, "upper_mark_eV": -2.5}, "Ga 4p": {"electrons_per_atom": 3.6, "centre_eV": -1.52, "lower_mark_eV": -3.3, "upper_mark_eV": -0.3}}, "states_at_the_fermi_level_per_eV_per_atom": 0.46, "mean_states_per_eV_per_atom_in_ranges_from_the_fermi_level": {"−1.5 to 0 eV": 0.57, "−0.3 to 0 eV": 0.54, "0 to 0.3 eV": 0.43, "0 to 1.5 eV": 0.5}, "shares_at_the_fermi_level_percent": {"Ga 4p": 48, "Sr 4d": 27, "Ga 4s": 1, "the rest": 25}, "states_at_the_fermi_level_per_eV_per_atom_of_its_element": {"Sr 4d": 0.49, "Ga 4s": 0.02, "Ga 4p": 0.89}}, "structure": {"origin_choice": 2, "cell": {"a": 4.441, "c": 11.054}, "sites": [["Sr", "2c", 0.25, 0.25, 0.2536], ["Mg", "2a", 0.75, 0.25, 0], ["Mg", "2c", 0.25, 0.25, 0.5752], ["Ga", "2c", 0.25, 0.25, 0.8403]], "relaxed_in": "r²SCAN", "starting_structure": "a calculated one from the Alexandria database"}, "ground_state": {"method": "r²SCAN", "program": "our DFT code", "energy_above_hull_meV_per_atom": 52, "magnetic_order": "none"}, "notes_on_the_results": {"notes": ["Within 1.5 eV of the Fermi level the density of states, per eV and atom and averaged over about 0.1 eV, is highest (0.78) at +1.30 eV. Within 1.5 eV of the Fermi level it is lowest (0.29) at +0.60 eV.", "The remaining notes are on the crystal's structure and ground state.", "Another structure of this formula, one from Alexandria in space group Cmcm, lies 45 meV per atom below the crystal."]}, "run_times": {"this_property": ["Our DFT code, r²SCAN single point with density of states, 2 runs (8 atoms, 256 k-points, 1,350-point k-mesh for the density of states): 19 to 31 s each on 16 vCPUs (Intel Xeon).", "Of these, the runs added for the analysis of the shells (methods run: r²SCAN) used 5.1 vCPU-minutes.", "Of these, the runs added for the analysis of the Fermi level (methods run: r²SCAN) used 8.3 vCPU-minutes.", "A calculation may also rest on runs that weren't added for it."]}}